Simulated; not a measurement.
{"formula": "GdCo2B2C", "space_group": "I4/mmm", "property": "plasma frequency and Fermi velocity", "method": {"name": "r²SCAN", "program": "The DFT code and BoltzTraP2 26.3.1", "known_error": "In our tests on 28 metals, its plasma frequencies missed the measured ones by 13% in the median and were mostly too high, most of all in the magnets Fe and FeSn, at 1.7 and 2.6 times the measured."}, "notes": ["BoltzTraP2 interpolated the bands from 164 irreducible k-points. The sums over the Fermi surface are at 300 K, without spin–orbit coupling. The plasma frequency is Drude's, unscreened. All electrons are taken to have one mean free path λ, which isn't calculated. Correlations that make electrons heavier are left out.", "These are the figures of the magnetic order that is given, and can change much with that order.", "The remaining notes are on the crystal's structure and ground state.", "r²SCAN puts the magnetic metals Cr, Fe and Co too low in energy beside many of their compounds, so one that has been made can seem unstable, most of all where that element is among its competing phases.", "r²SCAN can give a metal moments that are too large, or that the real one lacks, and can choose the wrong order."], "structure": {"cell": {"a": 3.534, "c": 10.455}, "sites": [["Gd", "2a", 0, 0, 0], ["Co", "4d", 0, 0.5, 0.25], ["B", "4e", 0, 0, 0.3562], ["C", "2b", 0, 0, 0.5]], "relaxed_in": "r²SCAN", "starting_structure": "a calculated one from the Materials Project"}, "values": {"plasma_frequency_eV": 3.13, "rms_fermi_velocity_1e5_m_per_s": 3.34, "resistivity_times_mean_free_path_1e-16_ohm_m2": 17.5, "lowest_plasma_frequency_eV": 2.21, "highest_plasma_frequency_eV": 3.5, "resistivity_times_mean_free_path_along_best_axis_1e-16_ohm_m2": 14.1, "resistivity_times_mean_free_path_along_worst_axis_1e-16_ohm_m2": 34.4}, "ground_state": {"method": "r²SCAN", "program": "dft", "energy_above_hull_meV_per_atom": 41, "magnetic_order": "antiferromagnetic"}, "notes_on_the_results": {"notes": ["The plasma frequency is 3.50 eV in the ab plane and 2.21 along c, with a root mean square of 3.13. On their own k-mesh, these sums have 0.36 states per eV and atom at the Fermi level.", "The resistivity times λ is 14.1 × 10⁻¹⁶ Ω m² in the ab plane and 34.4 along c, with a harmonic mean of 17.5."]}, "run_times": {"this_property": ["r²SCAN single point with band energies, 3 runs (12 atoms, 726 k-points, spin-polarised): from 21 s (bands at 72 k-points) to 35 s (bands at 320 k-points) on 16 vCPUs (AMD EPYC), summing to 84 s.", "BoltzTraP2, band interpolation and Boltzmann transport, 2 runs (12 atoms, 18 bands): 5 s (164 irreducible k-points) and 6 s (72 irreducible k-points) on 4 vCPUs (AMD EPYC).", "Together these used 23 vCPU-minutes."]}}